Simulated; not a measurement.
{"material": "amorphous Mg₀.₉B₀.₁O₁.₀₅ on GaN", "family": "amorphous insulators on GaN and silicon carbide", "design": {"channel": "GaN", "host": "Mg", "guest": "B", "share": 0.1, "nitrogen": 0}, "what": "one cell of amorphous Mg₀.₉B₀.₁O₁.₀₅", "formula": "Mg58B6O67", "method": "Quenched from the melt with the learned potential PET-MAD, which also gave the vibrations, and relaxed with its cell in r²SCAN (our DFT code). The gap with vibrations is from one snapshot, so its difference from the gap at rest is noisy. A gap is at Γ. It passes over one filled level for every 20 anions, and up to as many empty ones that are spread over fewer than ten atoms. The optical permittivity is from r²SCAN in VASP.", "check_against_measurements": {"summary": "Barriers for holes were compared with 18 photoemission values from three groups, mostly of simple oxides on GaN. A change of insulator within one group's values was 0.63 eV off, against 1.03 eV for predicting no change, but among the metal oxides alone it was hardly better than predicting no change. Barriers for electrons failed the same check (1.6 eV off, no better than no change), and oxynitrides, the interface's own dipole and the other properties are unchecked.", "properties": {"barrier for holes": {"bar": "missed, with an error in a change of 0.63 eV, where 0.5 was allowed and predicting no change gives 1.03", "least_change_taken_as_resolved": "0.65 eV"}}, "failed": {"barrier for electrons": "an error in a change of 1.63 eV, against a bar of 0.50 and 1.60 for predicting no change"}}, "known_limit": "Against 12 measured cases on GaN and SiC, ten of this method's conduction edges were within about 0.8 eV, as often high as low. MgO's was about 3 eV too low, and that of an oxide of Al and Ti 1.5 eV too high. So a change in the barrier for electrons between insulators was no better than predicting none.", "caveats": ["By our own rule, a cell is partly crystallised if its cations' strongest Bragg peak is over half a perfect crystal's. Glassy ones have 0.15 to 0.4 of it, and some lie between.", "The hybrid's gaps of these glasses can miss those of real films by about 2 eV either way. Silica's is 9.9 eV against a measured 8.9 (Afanas'ev and Stesmans, 2000), and MgO's barriers on GaN are 2.3 eV for holes and 0.1 for electrons, against a measured 1.2 and 2.8 (Supardan and colleagues, 2019)."], "quench_ps": 13.8, "partly_crystallised": false, "density_g_cm3": 2.908, "optical_permittivity_zz": 2.839, "gap_ev": {"r2scan": 3.64, "hse06": 4.627, "dielectric_dependent_pbe0": 6.332, "dielectric_dependent_pbe0_with_vibrations": 6.23}, "cations": {"B": {"anions_around": 3.0, "median_bond_angstrom": 1.38}, "Mg": {"anions_around": 4.672, "median_bond_angstrom": 2.03}}, "largest_force_left_ev_angstrom": 0.059, "structure_from_learned_potential": {"lattice_angstrom": [[11.342, 0.0, 0.0], [0.0, 11.342, 0.0], [0.0, 0.0, 11.342]], "sites_fractional": [["Mg", 0.3527, 0.0102, 0.0815], ["Mg", 0.6626, 0.6996, 0.3331], ["Mg", 0.673, 0.1405, 0.3026], ["Mg", 0.3133, 0.7623, 0.3101], ["O", 0.911, 0.8284, 0.8223], ["O", 0.2072, 0.047, 0.1861], ["O", 0.6852, 0.5419, 0.4186], ["O", 0.3218, 0.4107, 0.4183], ["Mg", 0.3749, 0.4693, 0.2615], ["O", 0.1398, 0.8052, 0.3049], ["Mg", 0.0976, 0.4308, 0.6815], ["O", 0.7363, 0.4849, 0.1215], ["O", 0.6664, 0.6666, 0.8917], ["Mg", 0.8908, 0.9887, 0.4421], ["O", 0.2545, 0.5929, 0.2456], ["O", 0.495, 0.6166, 0.6363], ["Mg", 0.4314, 0.4389, 0.0111], ["Mg", 0.9903, 0.1662, 0.8229], ["Mg", 0.743, 0.3148, 0.0656], ["O", 0.7913, 0.694, 0.6488], ["O", 0.4407, 0.1153, 0.4782], ["O", 0.0191, 0.2206, 0.1845], ["Mg", 0.6384, 0.0657, 0.0223], ["O", 0.9736, 0.3654, 0.5794], ["Mg", 0.191, 0.3299, 0.9247], ["Mg", 0.3386, 0.7993, 0.9677], ["O", 0.7345, 0.1586, 0.1426], ["O", 0.0732, 0.0475, 0.7146], ["Mg", 0.333, 0.0731, 0.3366], ["Mg", 0.9642, 0.9144, 0.6751], ["B", 0.0085, 0.3051, 0.0978], ["Mg", 0.8477, 0.9516, 0.9226], ["O", 0.1067, 0.3735, 0.0781], ["Mg", 0.4649, 0.9359, 0.7624], ["Mg", 0.6881, 0.0888, 0.6306], ["O", 0.0148, 0.622, 0.1991], ["Mg", 0.8595, 0.2412, 0.5243], ["Mg", 0.6579, 0.5085, 0.9565], ["O", 0.633, 0.2228, 0.7567], ["Mg", 0.867, 0.4124, 0.7044], ["O", 0.3266, 0.6594, 0.8386], ["O", 0.2494, 0.9462, 0.9241], ["Mg", 0.4476, 0.7572, 0.5323], ["Mg", 0.2211, 0.2325, 0.1556], ["Mg", 0.1296, 0.0328, 0.0215], ["O", 0.0517, 0.3349, 0.8236], ["O", 0.3566, 0.349, 0.1414], ["Mg", 0.3598, 0.4487, 0.7789], ["O", 0.2267, 0.2632, 0.5431], ["Mg", 0.4921, 0.2436, 0.162], ["O", 0.3564, 0.8383, 0.1409], ["O", 0.6997, 0.1674, 0.479], ["O", 0.9701, 0.0592, 0.9774], ["Mg", 0.5439, 0.2556, 0.4689], ["O", 0.77, 0.4307, 0.8444], ["Mg", 0.9386, 0.4537, 0.9152], ["Mg", 0.0362, 0.7034, 0.8612], ["Mg", 0.5086, 0.6576, 0.8154], ["Mg", 0.9659, 0.6829, 0.6124], ["Mg", 0.5126, 0.2416, 0.8839], ["O", 0.9112, 0.3193, 0.0327], ["Mg", 0.3159, 0.1147, 0.8699], ["O", 0.5144, 0.4703, 0.8475], ["O", 0.1138, 0.7796, 0.6917], ["O", 0.813, 0.3814, 0.4048], ["Mg", 0.8998, 0.1039, 0.1335], ["O", 0.0306, 0.6162, 0.469], ["O", 0.0915, 0.4142, 0.3461], ["O", 0.6183, 0.7717, 0.4836], ["Mg", 0.3684, 0.2213, 0.6431], ["Mg", 0.6562, 0.4474, 0.2691], ["O", 0.5789, 0.9564, 0.6343], ["O", 0.982, 0.5603, 0.7447], ["Mg", 0.1492, 0.8187, 0.4909], ["O", 0.4202, 0.8833, 0.3928], ["B", 0.5249, 0.6381, 0.1605], ["O", 0.5722, 0.3207, 0.024], ["Mg", 0.1172, 0.4907, 0.1982], ["O", 0.8184, 0.9809, 0.6035], ["O", 0.2918, 0.6819, 0.4803], ["O", 0.7285, 0.441, 0.593], ["O", 0.9249, 0.9812, 0.2605], ["O", 0.2153, 0.1762, 0.9911], ["O", 0.6585, 0.9636, 0.3107], ["O", 0.4902, 0.8245, 0.8883], ["Mg", 0.6142, 0.3976, 0.7201], ["O", 0.5196, 0.5706, 0.2628], ["Mg", 0.7817, 0.8916, 0.2103], ["O", 0.2528, 0.5051, 0.6571], ["Mg", 0.5683, 0.9601, 0.4566], ["Mg", 0.119, 0.1162, 0.5603], ["Mg", 0.3522, 0.9835, 0.5514], ["O", 0.983, 0.14, 0.4534], ["O", 0.5761, 0.2986, 0.3031], ["B", 0.7428, 0.4506, 0.4726], ["O", 0.3504, 0.2807, 0.8171], ["O", 0.4875, 0.5975, 0.0552], ["O", 0.977, 0.8455, 0.497], ["O", 0.8142, 0.7306, 0.2613], ["O", 0.182, 0.6785, 0.9819], ["Mg", 0.8182, 0.6678, 0.8217], ["Mg", 0.1002, 0.9726, 0.3004], ["B", 0.7441, 0.188, 0.7988], ["O", 0.4827, 0.3521, 0.6036], ["Mg", 0.5047, 0.9031, 0.2338], ["O", 0.8387, 0.2122, 0.7257], ["B", 0.257, 0.6039, 0.9207], ["Mg", 0.0604, 0.2485, 0.3484], ["Mg", 0.1535, 0.7114, 0.1555], ["O", 0.4736, 0.0848, 0.9502], ["O", 0.2713, 0.4853, 0.9337], ["O", 0.7263, 0.9153, 0.0433], ["Mg", 0.6574, 0.6207, 0.5744], ["Mg", 0.2068, 0.929, 0.749], ["Mg", 0.9648, 0.4637, 0.4412], ["O", 0.5806, 0.7471, 0.1736], ["Mg", 0.3951, 0.495, 0.553], ["O", 0.9177, 0.6191, 0.9642], ["Mg", 0.2633, 0.6832, 0.6705], ["Mg", 0.6173, 0.7881, 0.9978], ["Mg", 0.9743, 0.7279, 0.3397], ["O", 0.2016, 0.9935, 0.4608], ["B", 0.2622, 0.3036, 0.4336], ["Mg", 0.1871, 0.556, 0.4144], ["O", 0.3361, 0.0605, 0.7088], ["O", 0.4595, 0.0759, 0.2029], ["Mg", 0.7177, 0.8443, 0.6121], ["Mg", 0.8606, 0.6154, 0.1278], ["O", 0.3487, 0.8407, 0.6547], ["O", 0.7488, 0.1092, 0.8884], ["O", 0.2401, 0.2303, 0.3375]]}, "structure_after_r2scan": {"lattice_angstrom": [[11.461, -0.043, -0.003], [-0.043, 11.346, -0.025], [-0.003, -0.025, 11.184]], "sites_fractional": [["Mg", 0.3494, 0.0047, 0.0813], ["Mg", 0.6626, 0.7003, 0.3331], ["Mg", 0.674, 0.1422, 0.3025], ["Mg", 0.3109, 0.7643, 0.3099], ["O", 0.9124, 0.8287, 0.8219], ["O", 0.2071, 0.0451, 0.1857], ["O", 0.6856, 0.5423, 0.4175], ["O", 0.3214, 0.4122, 0.4156], ["Mg", 0.3707, 0.4727, 0.2565], ["O", 0.1384, 0.806, 0.3044], ["Mg", 0.0975, 0.433, 0.6804], ["O", 0.7336, 0.4849, 0.1205], ["O", 0.6669, 0.6667, 0.89], ["Mg", 0.8924, 0.9892, 0.443], ["O", 0.251, 0.5938, 0.2443], ["O", 0.4955, 0.6166, 0.6352], ["Mg", 0.4328, 0.4339, 0.0063], ["Mg", 0.9913, 0.1676, 0.8236], ["Mg", 0.7432, 0.3146, 0.0592], ["O", 0.7914, 0.6937, 0.6479], ["O", 0.44, 0.1178, 0.4812], ["O", 0.0206, 0.2195, 0.1859], ["Mg", 0.6389, 0.0668, 0.0204], ["O", 0.973, 0.3686, 0.5778], ["Mg", 0.1908, 0.3308, 0.9233], ["Mg", 0.3398, 0.7962, 0.9678], ["O", 0.7362, 0.1595, 0.1417], ["O", 0.0733, 0.0472, 0.7175], ["Mg", 0.3323, 0.0734, 0.3365], ["Mg", 0.9654, 0.9154, 0.6744], ["B", 0.009, 0.305, 0.0995], ["Mg", 0.8475, 0.9534, 0.9206], ["O", 0.1066, 0.3734, 0.0781], ["Mg", 0.4653, 0.9424, 0.7714], ["Mg", 0.691, 0.0883, 0.6323], ["O", 0.0117, 0.6204, 0.2012], ["Mg", 0.8611, 0.2416, 0.5261], ["Mg", 0.6583, 0.5097, 0.9562], ["O", 0.6364, 0.2238, 0.7539], ["Mg", 0.8677, 0.4131, 0.7057], ["O", 0.3276, 0.6599, 0.8397], ["O", 0.2497, 0.9438, 0.9267], ["Mg", 0.448, 0.7582, 0.5341], ["Mg", 0.2204, 0.2321, 0.155], ["Mg", 0.1282, 0.032, 0.0213], ["O", 0.0516, 0.3362, 0.8231], ["O", 0.3568, 0.3473, 0.1393], ["Mg", 0.3636, 0.4455, 0.7732], ["O", 0.2269, 0.2653, 0.5437], ["Mg", 0.4901, 0.2435, 0.1641], ["O", 0.3563, 0.8359, 0.1428], ["O", 0.7014, 0.1685, 0.4799], ["O", 0.9698, 0.0585, 0.9778], ["Mg", 0.5462, 0.2553, 0.4718], ["O", 0.7708, 0.4254, 0.8495], ["Mg", 0.94, 0.4552, 0.9186], ["Mg", 0.0356, 0.7024, 0.8615], ["Mg", 0.5079, 0.6574, 0.8171], ["Mg", 0.9645, 0.6835, 0.613], ["Mg", 0.5137, 0.2358, 0.879], ["O", 0.9112, 0.3202, 0.0359], ["Mg", 0.3136, 0.1157, 0.8691], ["O", 0.5162, 0.4709, 0.8461], ["O", 0.115, 0.7798, 0.6897], ["O", 0.8138, 0.3832, 0.4021], ["Mg", 0.8994, 0.1057, 0.1343], ["O", 0.0334, 0.6179, 0.47], ["O", 0.0933, 0.4139, 0.3477], ["O", 0.6179, 0.7734, 0.4851], ["Mg", 0.3688, 0.219, 0.6391], ["Mg", 0.6527, 0.4467, 0.2678], ["O", 0.5805, 0.9576, 0.6396], ["O", 0.9814, 0.5613, 0.7463], ["Mg", 0.1467, 0.8158, 0.4926], ["O", 0.4201, 0.885, 0.3949], ["B", 0.5229, 0.6373, 0.161], ["O", 0.5714, 0.3131, 0.0225], ["Mg", 0.1148, 0.4915, 0.1987], ["O", 0.8189, 0.9803, 0.605], ["O", 0.2926, 0.6833, 0.4801], ["O", 0.7293, 0.4411, 0.5933], ["O", 0.9245, 0.9812, 0.2606], ["O", 0.2109, 0.1762, 0.988], ["O", 0.6559, 0.9654, 0.3087], ["O", 0.4906, 0.8229, 0.8917], ["Mg", 0.6154, 0.3973, 0.7199], ["O", 0.5166, 0.5708, 0.2654], ["Mg", 0.7804, 0.8932, 0.2105], ["O", 0.2533, 0.5059, 0.6547], ["Mg", 0.5697, 0.9587, 0.4585], ["Mg", 0.1226, 0.1161, 0.5634], ["Mg", 0.3525, 0.9812, 0.5511], ["O", 0.985, 0.1394, 0.457], ["O", 0.5767, 0.2972, 0.3046], ["B", 0.744, 0.4513, 0.4713], ["O", 0.3538, 0.2799, 0.8176], ["O", 0.486, 0.5935, 0.0552], ["O", 0.9765, 0.8458, 0.4965], ["O", 0.8132, 0.7327, 0.2621], ["O", 0.1793, 0.6733, 0.9805], ["Mg", 0.8187, 0.6704, 0.8231], ["Mg", 0.1, 0.9728, 0.3021], ["B", 0.7468, 0.192, 0.7981], ["O", 0.4812, 0.3545, 0.605], ["Mg", 0.5033, 0.9033, 0.2336], ["O", 0.8409, 0.2144, 0.7242], ["B", 0.257, 0.6015, 0.9192], ["Mg", 0.0626, 0.2486, 0.3521], ["Mg", 0.1495, 0.7106, 0.155], ["O", 0.4748, 0.0767, 0.9379], ["O", 0.2729, 0.4835, 0.9307], ["O", 0.7264, 0.9166, 0.0414], ["Mg", 0.6567, 0.621, 0.5745], ["Mg", 0.2075, 0.9281, 0.7488], ["Mg", 0.9649, 0.4659, 0.4379], ["O", 0.5791, 0.7465, 0.1734], ["Mg", 0.3967, 0.4968, 0.5494], ["O", 0.9158, 0.621, 0.9658], ["Mg", 0.2646, 0.6846, 0.6703], ["Mg", 0.6188, 0.7883, 0.9976], ["Mg", 0.9732, 0.7296, 0.3402], ["O", 0.2015, 0.9922, 0.4626], ["B", 0.2627, 0.305, 0.4328], ["Mg", 0.1884, 0.5548, 0.4179], ["O", 0.3301, 0.0614, 0.7069], ["O", 0.4568, 0.0753, 0.1995], ["Mg", 0.7174, 0.8445, 0.6162], ["Mg", 0.8583, 0.615, 0.13], ["O", 0.3511, 0.8411, 0.6586], ["O", 0.7504, 0.1111, 0.8869], ["O", 0.2405, 0.2294, 0.3368]]}, "run_times": ["r²SCAN and HSE06 on the channel's crystal in our DFT code (4 atoms): 11 s on 16 vCPUs (Intel Xeon).", "melt, quench and vibrations of the glass with PET-MAD, 6 runs (131 atoms): 2,729 to 3,323 s each on 4 vCPUs (AMD EPYC).", "r²SCAN relaxation of the glass in our DFT code, 6 runs (131 atoms): 112 to 210 s each on 16 vCPUs (AMD EPYC).", "levels of the glass in our DFT code, once with HSE06 and twice with dielectric-dependent PBE0, 6 runs (131 atoms): 301 to 661 s each on 16 vCPUs (AMD EPYC, Intel Xeon).", "melt and quench of the insulator on the channel with PET-MAD, 10 runs (308 atoms): 829 to 6,040 s each on 16 vCPUs (AMD EPYC, Intel Xeon).", "r²SCAN relaxation of the stack in our DFT code, 10 runs (398 atoms): 351 to 791 s each on 16 vCPUs (AMD EPYC, Intel Xeon)."]}